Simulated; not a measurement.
{"formula": "IrNb3S8", "space_group": "C2/c", "property": "Mössbauer parameters", "of": {"nucleus": "193Ir"}, "method": {"name": "r²SCAN+rVV10", "program": "dft", "known_error": "These runs use's own PAW data, which differ from the ground state's."}, "notes": ["Spin–orbit coupling is left out, which can move the gradients at and beside Ir. In our tests it moved some heavy elements' by next to nothing, and Bi's in Bi₂Se₃ by over half."], "values": {"sites": {"Ir": {"isomer_shift_mm_per_s": -0.7, "quadrupole_splitting_mm_per_s": -0.77, "Vzz_1e21_V_per_m2": -4.97, "asymmetry": 0.2, "Vzz_axis": "at 44° to its shortest bond (to S)"}}}, "structure": {"cell": {"a": 11.609, "b": 6.746, "c": 13.129, "beta": 115.82}, "sites": [["Ir", "4e", 0, 0.0838, 0.25], ["Nb", "4e", 0, 0.6401, 0.25], ["Nb", "8f", 0.2362, 0.1072, 0.7509], ["S", "8f", 0.0985, 0.1348, 0.124], ["S", "8f", 0.1047, 0.3623, 0.6217], ["S", "8f", 0.1334, 0.3518, 0.36], ["S", "8f", 0.1519, 0.1349, 0.8896]], "relaxed_in": "r²SCAN+rVV10", "starting_structure": "a calculated one from the Materials Project"}, "ground_state": {"method": "r²SCAN+rVV10", "program": "dft", "energy_above_hull_meV_per_atom": 54, "magnetic_order": "none"}, "notes_on_the_results": {"notes": ["The parameters are for atoms at rest. Velocities are for the γ ray of 73 keV. The splitting has the sign of eQVzz, for the ground level's tabulated quadrupole moment Q of +751 mb (Stone, IAEA, INDC(NDS)-0833, 2021).", "By Löwdin's projections in the DFT code, Ir's d orbitals hold 7.71 electrons, and dxy + dx²−y² − (dxz + dyz)/2 − dz² is +0.01, with z along the axis of Vzz. These counts move charge from anions to cations, so they compare only between sites with like neighbours, and to about 0.03 electron. A positive imbalance makes Vzz more positive, but uneven p orbitals, which aren't counted, often outweigh it.", "The isomer shift is against Ir metal, from the density at the nucleus by a straight line that is fitted to the measured shifts of 7 sites. So few sites make the known error itself unsure, and five of them are complex ions, which we calculated in salts of our own choice."]}, "run_times": {"this_property": ["r²SCAN+rVV10 single point with electric field gradients (24 atoms, 459 k-points): 65 s on 16 vCPUs (Intel Xeon).", "r²SCAN+rVV10 single point with electric field gradients on a coarser k-mesh as a check (24 atoms, 240 k-points): 3.2 min on 4 vCPUs (Intel Xeon).", "r²SCAN+rVV10 single point (24 atoms, 240 k-points): 61 s on 16 vCPUs (AMD EPYC).", "Together these used 47 vCPU-minutes."]}}